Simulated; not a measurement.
{"title": "HCl splitting its H–Cl bond, from starts over Zn and O, on bare wurtzite ZnO(10-10)", "sort": "an etchant's dissociation", "process": "chemical etching, by neutral molecules or atoms in a vacuum, with no ions, light or solvent", "equation": "the surface + HCl(g) → Cl (on 1 Zn) + H (on 1 O)", "notation": "A star marks an atom that is bound to the rest of the solid, a dot a dangling bond, and (g) one molecule or atom in the gas.", "surface": "bare wurtzite ZnO(10-10).", "molecules": ["HCl, hydrogen chloride"], "series": [{"series": "A molecule parts over two of the surface's atoms (the proton's relay: none; the surface: bare wurtzite ZnO(10-10); the atoms to which its halves are drawn: Zn and O)", "what_changes": "the etchant", "here": "HCl"}, {"series": "A molecule parts over two of the surface's atoms (the etchant: HCl; the proton's relay: none; the atoms to which its halves are drawn: a cation and O)", "what_changes": "the surface and its site", "here": "bare wurtzite ZnO(10-10); Zn and O"}, {"series": "A molecule parts over two of the surface's atoms (the etchant: HCl; the proton's relay: none; the surface: bare wurtzite ZnO(10-10); the atoms to which its halves are drawn: Zn and O; the earlier steps' gas: HCl)", "what_changes": "the number of earlier steps on that atom", "here": "0"}], "method": {"slab": "The slab was cut from the bulk crystal, with 4 bilayers, of which the lowest 2 are held. Its back is bare and relaxed. For this record DFT relaxed all but the 64 held atoms of the slab's 128 (Zn₆₄O₆₄), in a periodic cell of 12.90 by 10.39 Å at 90° (1.34 nm²) that is 25 Å high. The cell's sides and the held atoms' places were set beforehand, with our DFT code, another plane-wave PAW code.", "dft": "Plane-wave PAW DFT in VASP 6.6.1, with a cutoff of 500 eV, the Γ point alone, Gaussian smearing of 0.01 eV and a dipole correction. Each gas is one molecule in a box, at the same cutoff. The PAW datasets are VASP's Cl_h, H_GW, O_GW_new and Zn_GW, whose projectors are applied in real space on slabs. Structures were converged on r²SCAN+rVV10's own forces, to 0.03 eV/Å unless a doubt says otherwise, by our optimiser, in which a learned potential only chooses the next point. Each energy is then a single point from a fresh start, with its total moment held at a whole number. Where a closed shell on a slab had orbitals that polarise easily, or a narrow gap, a start with opposed moments was tried too, and a triplet if that won, if the gap was narrow or, in r²SCAN+rVV10, if one atom had filled and empty levels close together. A molecule with a small gap was tried at other total moments. Other methods began from r²SCAN+rVV10's moments, and on a slab kept an open shell's total. The lowest state is given, and that search can miss a lower one. The values in HSE06-D3(BJ), rev-vdW-DF2 and RPBE are such single points on r²SCAN+rVV10's structures, and not those methods' own minima or saddles. RPBE has no dispersion term, so can put a state that dispersion binds, as it does a large adsorbed molecule, far too high. Short launches in RPBE start each run, seed its spins, and print the charges of r²SCAN+rVV10's orbitals, which they then hold still. Their energies and forces, of which VASP can warn, aren't used. HSE06's exact exchange is on VASP's coarser grid (PRECFOCK = Fast), which by an estimate puts about 1% of such cases off by 0.02 to 0.05 eV, or over 10% of a small value.", "search": "Paths were searched with the potential PET-MAD (PET-MAD-S 1.6, learned from r²SCAN without spin), with D3(BJ) added. From 4 choices of reacting atoms it relaxed 80 poses with the bonds half made, tried to climb from 4 of them to saddles, and drove the bonds from 10 other starts, and found 10 paths, repeats included. The choices were of these sorts: over two bonded atoms; over two atoms that aren't bonded. One of the lowest paths was then tried in DFT. A lower path, or another reaction altogether, may exist. Any barrier between the gas and the path's start wasn't searched for in DFT. Beside those counts, a second search from 24 new starts, with another learned potential, offered DFT no further path.", "zero_point_terms": "They are harmonic, from the vibrations of 8 atoms at and around the reacting bonds, with all the others held. DFT's are from central differences of 0.03 Å, which soften the turning of an X–H, so that a free H₂'s or HF's reads up to about 200i cm⁻¹. "}, "known_errors": ["This sort of step hasn't been checked against measurements. Where 17 saddles from the same search were set against experiments, mostly for small molecules on silicon and metals, r²SCAN+rVV10's energy from the gas was off by 0.38 eV on average (70% of their mean size), and too low in 16. These checks, and any counts of repeated searches, are from calculations in our DFT code, another code. The quickest 26 of 28 steps that were searched afresh in both codes had the same sort of outcome, though in one a search found only a part of the path. Their r²SCAN+rVV10 barriers and other energies differed by a mean 0.018 eV (under 2%), and by at most 0.05 eV but for two reaction energies (0.13 and 0.28 eV), whose searches probably found different products. The other 2 weren't compared.", "In a random 44 steps with a whole barrier, a harder search from another seed moved that by a mean 0.04 eV (3%), and lowered no highest saddle by over 0.05 eV, but in two it found only a barrier 0.3 or 0.5 eV (5 or 48%) higher. Of eight with a partial or stray path, it lowered one by 1.05 eV (75% of those barriers' mean). Of 11 with no barrier, it gave a saddle in one. ", "Energies are electronic ones, extrapolated to no smearing, with no zero-point, thermal or entropy terms and no spin–orbit coupling. They hold for this slab and coverage, and the slab's size wasn't varied for this case."], "reacting_bonds": {"mechanism_searched": "The molecule's Cl is drawn towards Zn, but may end elsewhere. Its H is drawn towards O, but may end elsewhere.", "site_and_mechanism": "over two bonded atoms", "bonds_to_break": ["Cl129–H130"], "pairs_that_the_search_drew_together": ["Zn113–Cl129", "O121–H130"]}, "outcome": "No barrier was found along this path. DFT followed it downhill to the reacted state. It starts 0.30 eV below the reactants apart, with the gas's nearest atom 2.3 Å from one of the surface's.", "values": [{"quantity": "barrier from the path's start to its end", "definition": "No saddle was found, in r²SCAN+rVV10. The other methods didn't test that.", "eV": {"r²SCAN+rVV10": 0.0}}, {"quantity": "reaction energy", "definition": "The energy of the path's end less that of the reactants apart. It's negative where the step releases energy. The product is the minimum in which this path ends, and may not be the lowest.", "eV": {"r²SCAN+rVV10": -2.08, "HSE06-D3(BJ)": -2.14, "rev-vdW-DF2": -1.85, "RPBE": -1.57}, "agreement": "The slab's 3 methods with dispersion agree on the sign, and span 0.29 eV, or 14% of r²SCAN+rVV10's value. RPBE, without dispersion, has the same sign as r²SCAN+rVV10.", "zero_point_term_to_add_eV": {"r²SCAN+rVV10": 0.15}}, {"quantity": "reaction energy to the lowest product found", "definition": "The energy of the same bond's splitting, to the lowest product of a separate search over sites and conformers, which a learned potential proposed and DFT relaxed. No path to that product was calculated. This case's series take this value. Its route or site: over two atoms that aren't bonded. In it Zn113 is bonded to O121, O105, O107 and Cl129; O127 is bonded to H130, Zn103, Zn97 and Zn119; Cl129 is bonded to Zn119 and Zn113; H130 is bonded to O127.", "eV": {"r²SCAN+rVV10": -2.23, "HSE06-D3(BJ)": -2.23, "rev-vdW-DF2": -1.98, "RPBE": -1.62}, "agreement": "The slab's 3 methods with dispersion agree on the sign, and span 0.25 eV, or 11% of r²SCAN+rVV10's value. RPBE, without dispersion, has the same sign as r²SCAN+rVV10."}], "states": {"about": "All of these are r²SCAN+rVV10's, unless a key names another method. An atom's number is its place in the cell, and a bonded neighbour is any atom within about 1.3 times the sum of the covalent radii, which at a saddle can be a mere contact. Energies count from the surface before the step, with any arriving gas far away. Stiff vibrations are the harmonic ones above 1300 cm⁻¹, of the atoms around the reacting bonds alone. A slab's gap and edges are those of the whole thin slab at its k-points, surface states and underside included, so they aren't the material's own. Where a molecule has no bound empty level, its LUMO is a state of its box. The dipole is the whole cell's, and is positive where its positive end is on top. Bader's charges are from VASP's smooth valence density, in basins that critic2 found, and in tests lay up to 0.23 e from those of our DFT code (about 6% of Si's, and 10% of H's). ", "in_order": [{"state": "the surface before the step", "is": "a minimum", "bonded_neighbours_Å": {"Zn113": "O121 1.84, O107 1.91, O105 1.91", "O121": "Zn113 1.84, Zn99 1.91, Zn97 1.91"}, "bader_charges_e": {"Zn113": 1.22, "O121": -1.22}, "gap_eV": {"r²SCAN+rVV10": 1.23, "HSE06-D3(BJ)": 2.51}, "band_edges_from_the_vacuum_eV": {"r²SCAN+rVV10": {"highest_filled": -5.91, "lowest_empty": -4.68}, "HSE06-D3(BJ)": {"highest_filled": -6.72, "lowest_empty": -4.21}}, "dipole_e_Å": -0.02}, {"state": "the arriving gas", "is": "a molecule of HCl", "lengths_Å": {"Cl129–H130": 1.28}, "stiff_vibrations_per_cm": [2979], "bonded_neighbours_Å": {"Cl129": "H130 1.28", "H130": "Cl129 1.28"}, "bader_charges_e": {"Cl129": -0.3, "H130": 0.3}, "homo_lumo_gap_eV": {"r²SCAN+rVV10": 7.79, "HSE06-D3(BJ)": 8.3}}, {"state": "the path's start", "is": "no minimum, but the point from which DFT's free relaxation began, as the potential's search placed it", "energy_eV": -0.3, "lengths_Å": {"Cl129–H130": 1.29, "Zn113–Cl129": 4.1, "O121–H130": 2.28}}, {"state": "the path's end", "is": "a minimum", "energy_eV": -2.08, "lengths_Å": {"Cl129–H130": 2.61, "Zn113–Cl129": 2.16, "O121–H130": 0.97}, "stiff_vibrations_per_cm": [3671], "bonded_neighbours_Å": {"Zn113": "O107 1.95, O105 1.97, O121 2.13, Cl129 2.16", "O121": "H130 0.97, Zn99 1.99, Zn97 1.99, Zn113 2.13", "Cl129": "Zn113 2.16", "H130": "O121 0.97"}, "bader_charges_e": {"Zn113": 1.23, "O121": -1.32, "Cl129": -0.65, "H130": 0.67, "sum over the atoms from the gas": 0.02}, "gap_eV": {"r²SCAN+rVV10": 1.26, "HSE06-D3(BJ)": 2.54}, "dipole_e_Å": -0.42}]}, "structures": {"about": "Positions in Å of the reacting groups and the atoms that hold them, with the vacuum along +z. The minima and saddles are r²SCAN+rVV10's. The slab is periodic in its plane, so two bonded atoms may be printed a cell apart.", "the path's start": "Zn97 0.02 5.17 14.54; Zn99 3.22 5.17 14.53; O105 0.02 1.96 14.38; O107 3.22 1.96 14.38; Zn113 1.62 2.78 15.05; O121 1.62 4.59 15.45; Cl129 1.18 4.10 18.90; H130 1.41 4.57 17.72", "the path's end": "Zn97 -0.06 5.16 14.42; Zn99 3.31 5.17 14.42; O105 0.03 1.97 14.36; O107 3.20 1.97 14.38; Zn113 1.62 2.42 15.43; O121 1.63 4.54 15.27; Cl129 1.42 2.43 17.59; H130 1.61 4.65 16.23"}, "run_times": ["search for the step's paths with the learned potential PET-MAD and D3(BJ) (130 atoms): 317 s on 16 vCPUs (AMD EPYC).", "starts for a second search with the learned potential PET-MAD and D3(BJ) (130 atoms): 219 s on 8 vCPUs (AMD EPYC).", "searches for saddles and their ends with a learned potential, and not DFT (130 atoms): 6 s on one shared H100.", "r²SCAN+rVV10 relaxation in VASP, with the learned potential PET-MAD choosing the steps, 3 runs (128 to 130 atoms): 715 to 1,460 s each on 32 vCPUs (AMD EPYC).", "r²SCAN+rVV10 single point in VASP, after a rough start in RPBE, 5 runs (128 to 130 atoms): 552 to 864 s each on 32 vCPUs (AMD EPYC, Intel Xeon).", "r²SCAN+rVV10 relaxation of a molecule in VASP, with the learned potential PET-MAD choosing the steps (2 atoms): 57 s on 8 vCPUs (AMD EPYC).", "r²SCAN+rVV10 single point of a molecule in VASP, after a rough start in RPBE (2 atoms): 91 s on 8 vCPUs (AMD EPYC).", "r²SCAN+rVV10 search for saddles and their ends in VASP, with the learned potential PET-MAD choosing the steps (130 atoms): 3,362 s on 32 vCPUs (Intel Xeon).", "search for the lowest product with the learned potential PET-MAD and D3(BJ) (130 atoms): 259 s on 16 vCPUs (AMD EPYC).", "rev-vdW-DF2 single point in VASP, after a rough start in RPBE, 3 runs (128 to 130 atoms): 597 to 957 s each on 16 vCPUs (AMD EPYC, Intel Xeon).", "RPBE single point in VASP, after a rough start in RPBE, 3 runs (128 to 130 atoms): 655 to 2,104 s each on 16 vCPUs (AMD EPYC, Intel Xeon).", "HSE06-D3(BJ) single point in VASP, after a rough start in RPBE, 3 runs (128 to 130 atoms): 1,227 to 1,503 s each on 32 vCPUs (AMD EPYC, Intel Xeon).", "rev-vdW-DF2 single point of a molecule in VASP, after a rough start in RPBE (2 atoms): 48 s on 8 vCPUs (AMD EPYC).", "RPBE single point of a molecule in VASP, after a rough start in RPBE (2 atoms): 26 s on 8 vCPUs (AMD EPYC).", "HSE06-D3(BJ) single point of a molecule in VASP, after a rough start in RPBE (2 atoms): 37 s on 8 vCPUs (AMD EPYC).", "r²SCAN+rVV10 force constants by finite differences in VASP, 2 runs (128 to 130 atoms): 10,269 to 13,096 s each on 32 vCPUs (AMD EPYC, Intel Xeon).", "r²SCAN+rVV10 force constants by finite differences in VASP (2 atoms): 359 s on 8 vCPUs (AMD EPYC)."]}